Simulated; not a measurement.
{"formula": "Ce2InS5", "space_group": "Pbam", "property": "Bader charges", "method": {"name": "r²SCAN, with Bader's analysis of the density", "program": "our DFT code", "known_error": "In our tests on over 100 crystals, our DFT code's and VASP's mean charges of an element differed by 0.01 e in the median, and by about 0.3 e at most, in perchlorates, where our DFT code's match a calculation with all the electrons."}, "notes": ["Sites are numbered by element in the order of the structure's list, and are given only where an element's atoms differ by 0.05 e or more.", "A Bader charge is not an oxidation state: in a salt it's usually smaller, and in an alloy it also counts how the atoms share the space.", "Our own script averages the atoms' charges, and gives any maximum of the density on a bond between two like atoms of a non-metal or metalloid to those atoms.", "Electrons between the atoms, as in an electride, count as an atom's unless the density has a maximum there.", "The remaining notes are on the crystal's structure and ground state.", "r²SCAN leaves the 4f electron of trivalent Ce at the Fermi level, which can make an insulator a metal. A partly filled 4f shell has several states in r²SCAN, and a calculation can end in one that is up to 0.1 eV per atom above the lowest.", "r²SCAN can give a metal moments that are too large, or that the real one lacks, and can choose the wrong order."], "caution": "The crystal's structure or ground state is in some doubt; see the notes after the results.", "values": {"mean_charges_e": {"Ce": 1.95, "In": 1.45, "S": -1.07}, "charges_of_unlike_sites_e": {"S1": -1.08, "S2": -1.01, "S3": -1.13}, "mean_basin_volumes_Å3": {"Ce": 18.7, "In": 14.9, "S": 24.5}}, "structure": {"cell": {"a": 7.701, "b": 11.579, "c": 3.919}, "sites": [["Ce", "4g", 0.0288, 0.3243, 0], ["In", "2b", 0, 0, 0.5], ["S", "2d", 0, 0.5, 0.5], ["S", "4g", 0.1707, 0.0943, 0], ["S", "4h", 0.18, 0.8029, 0.5]], "relaxed_in": "r²SCAN", "starting_structure": "a calculated one from the Alexandria database"}, "ground_state": {"method": "r²SCAN", "program": "our DFT code", "energy_above_hull_meV_per_atom": 32, "magnetic_order": "antiferromagnetic", "kind_of_order_is_decided_in_this_method": false}, "notes_on_the_results": {"notes": ["The remaining notes are on the crystal's structure and ground state.", "The magnetic order is undecided, since the lowest states are too close to rank with confidence."]}, "run_times": {"this_property": ["Our DFT code, r²SCAN single point with Bader charges (16 atoms, 300 k-points, spin-polarised): 3.5 min on 16 vCPUs (Intel Xeon)."]}}